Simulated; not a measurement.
{"formula": "Sc2CoIrGa4", "space_group": "Amm2", "property": "magnetic moments under pressure", "method": {"name": "r²SCAN, from cells of slightly less and more volume with the shape and atoms relaxed, at 0 K", "program": "dft", "known_error": "In our tests of r²SCAN on three strongly magnetic metals, the net moment's fall with pressure was within 12% of the measured one in two of them, but three times too small in YFe₂, and in 29 crystals whose d ln m/d ln V was 1 or more, another meta-GGA found no magnetic order in half, and typically differed by a factor of two in the rest."}, "notes": ["The values leave out spin–orbit coupling.", "The remaining notes are on the crystal's structure and ground state.", "r²SCAN puts the magnetic metals Cr, Fe and Co too low in energy beside many of their compounds, so one that has been made can seem unstable, most of all where that element is among its competing phases."], "caution": "The crystal's structure or ground state is in some doubt; see the notes after the results.", "structure": {"cell": {"a": 6.55, "b": 4.105, "c": 9.562}, "sites": [["Sc", "2a", 0, 0, 0], ["Sc", "2b", 0.5, 0, 0.1548], ["Co", "2a", 0, 0, 0.2788], ["Ir", "2b", 0.5, 0, 0.8703], ["Ga", "4c", 0.1909, 0, 0.7109], ["Ga", "4c", 0.2912, 0, 0.4376]], "relaxed_in": "r²SCAN", "starting_structure": "a calculated one from the Open Quantum Materials Database"}, "values": {"log_moment_slope_with_log_volume": 5.94, "hydrostatic_bulk_modulus_GPa": 121}, "ground_state": {"method": "r²SCAN", "program": "dft", "energy_above_hull_meV_per_atom": 51, "magnetic_order": "antiferromagnetic"}, "notes_on_the_results": {"notes": ["With 2% less and more volume (steps of 0.02 in ln V), and the shape and atoms relaxed, in the same magnetic order, the pressure changes by +2.55 and −2.31 GPa, which is a bulk modulus of 121 GPa. Each 1% of volume changes a by 0.44%, b by 0.20% and c by 0.36%.", "The integral of the spin density's size, which is 0.15 μB per atom, changes by −12.28% when squeezed and by +11.47% when stretched, so d ln m/d ln V is 5.94.", "The remaining notes are on the crystal's structure and ground state.", "Only some starts reach its moments, and DFT often gives such a metal moments that the real one lacks, so this one's may not be real."]}, "run_times": {"this_property": ["r²SCAN relaxation in a fixed cell, 9 runs (16 atoms, 360 k-points, spin-polarised): from 2.1 min (2 steps) to 5.5 min (5 steps) on 16 vCPUs, summing to 31 min."]}}